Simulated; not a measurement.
{"formula": "FeNiAl2", "space_group": "P4/mmm", "property": "electric field gradients and quadrupole couplings", "method": {"name": "r²SCAN", "program": "our DFT code", "known_error": "In our tests on 74 crystals, none a known magnet or with a U, 83 quadrupole couplings lay typically 10% from the measured ones, but small ones can be far off, and in four salts with nearly degenerate d orbitals Fe's Mössbauer splittings were mostly 1.6 to 3 times too large."}, "notes": ["The gradients are for atoms at rest. Vzz is the tensor's principal value of largest size. A coupling is the size of eQVzz/h, for the isotope's tabulated quadrupole moment Q (Stone, IAEA, INDC(NDS)-0833, 2021).", "The gradient at Ni is less sure than the known error says. In our repeats of gradients over 0.3 × 10²¹ V/m² that passed our other checks, our DFT code's and VASP's sizes differed by over a quarter at 17 of 48 sites of Ni and 12 of 44 of Ir, against 4% of all others.", "The gradients are those of the magnetic state, whose order, uneven filling of the orbitals or slight distortion can give a site a gradient or an asymmetry that the structure's symmetry forbids. Where it makes a site's atoms differ, the largest is given. An NQR line leaves out the hyperfine field of that order, which would split it.", "The remaining notes are on the crystal's structure and ground state.", "r²SCAN puts the magnetic metals Cr, Fe and Co too low in energy beside many of their compounds, so one that has been made can seem unstable, most of all where that element is among its competing phases.", "r²SCAN can give a metal moments that are too large, or that the real one lacks, and can choose the wrong order."], "caution": "Some of these results are doubtful; see the notes after them.", "structure": {"cell": {"a": 4.057, "c": 2.89}, "sites": [["Fe", "1a", 0, 0, 0], ["Ni", "1c", 0.5, 0.5, 0], ["Al", "2e", 0, 0.5, 0.5]], "relaxed_in": "r²SCAN", "starting_structure": "a calculated one from the Open Quantum Materials Database"}, "values": {"sites": {"Fe": {"Vzz_1e21_V_per_m2": -1.7, "asymmetry": 0.0}, "Ni": {"Vzz_1e21_V_per_m2": 1.7, "asymmetry": 0.0, "isotope": "61Ni", "quadrupole_coupling_size_MHz": 6.67, "highest_NQR_line_MHz": 3.34}, "Al": {"Vzz_1e21_V_per_m2": -0.96, "asymmetry": 0.98, "isotope": "27Al", "quadrupole_coupling_size_MHz": 3.41, "highest_NQR_line_MHz": 0.905}}}, "ground_state": {"method": "r²SCAN", "program": "our DFT code", "energy_above_hull_meV_per_atom": 14, "magnetic_order": "antiferromagnetic"}, "notes_on_the_results": {"notes": ["By Löwdin's projections, Al's p orbital along the axis of Vzz holds 0.83 electrons, and the two across it 0.81 each on average. These counts move charge from anions to cations, so they compare only between sites with like neighbours, and to about 0.03 electron. In our tests an imbalance of under 0.2 electron followed the gradient poorly.", "At Fe and Ni, a coarser mesh of k-points may change the gradient by up to a quarter, or by 0.04 × 10²¹ V/m² where it is small.", "Where the asymmetry is near 1, Vzz's sign and axis say little."]}, "run_times": {"this_property": ["Our DFT code, r²SCAN single point with electric field gradients, 2 runs (8 atoms, spin-polarised): 22 s (1,944 k-points) and 30 s (4,000 k-points) on 16 vCPUs (AMD EPYC).", "Our DFT code, r²SCAN single point (8 atoms, 864 k-points, spin-polarised): 19 s on 4 vCPUs (AMD EPYC).", "Together these used 15 vCPU-minutes."]}}